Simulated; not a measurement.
{"formula": "Hf2ON2", "space_group": "P1", "property": "point defect", "of": {"defect": "interstitial H"}, "method": {"name": "HSE06 supercell at one k-point, with the atoms held where r²SCAN left them after a search in PBEsol, and corrected for its size", "program": "VASP 6.6.1, with our DFT code for the band gap and the permittivities, and pydefect 0.10.1 for the correction", "known_error": "Hydrogen's levels were 0.09 eV from measured ones on average in eight semiconductors, though in wide gaps it came out deep where a shallow state is also seen."}, "notes": ["Charges from +1 to −1 were calculated, in a supercell of 80 atoms whose images lie 10.0 Å apart. There, at one mean-value k-point, away from Γ, VASP relaxed 13 defect structures with PBEsol, and then, with r²SCAN, the best at each charge that the defect held. A relaxation stops, often at its first step in the second functional, once it is predicted to gain under 4 meV more in the first or 8 meV in the second, and that gain is counted. One that runs out of steps may have up to 50 meV left. The size correction (after Kumagai and Oba) uses a static permittivity of 24 to 26 by axis.", "VASP then ran HSE06 on three of the defect's structures and on the perfect cell, with the atoms held. Those are the states that were stable in r²SCAN or might become so, and the hybrid hasn't tested any other charge. The valence-band top is the perfect cell's highest level, moved by r²SCAN's step from its k-point to the true top, and the gap of 3.2 eV is HSE06's by our DFT code. These values leave out spin–orbit coupling, which hardly changes the ground state's gap.", "Only its likeliest places were calculated, so a lower one may have been missed. Only the nearest neighbours are listed, so longer bonds may be left out.", "The remaining notes are on the crystal's structure and ground state.", "The gap in r²SCAN is typically 20 to 30% too narrow, by our tests."], "caution": "Some of these results are doubtful; see the notes after them.", "values": {"host_band_gap_eV": 3.16, "stable_charges": [1, -1], "transition_levels": [{"charges": "+1/-1", "above_valence_band_eV": 2.34, "below_conduction_band_eV": 0.82}]}, "structure": {"cell": {"a": 8.684, "b": 8.703, "c": 8.708, "alpha": 109.33, "beta": 109.51, "gamma": 109.39}, "sites": [["Hf", "1a", 0, 0, 0], ["Hf", "1a", 0.0101, 0.5, 0.5016], ["Hf", "1a", 0.036, 0.2511, 0.7815], ["Hf", "1a", 0.2265, 0.4716, 0.2614], ["Hf", "1a", 0.2621, 0.2144, 0.4668], ["Hf", "1a", 0.2725, 0.7152, 0.9689], ["Hf", "1a", 0.3003, 0.0375, 0.7523], ["Hf", "1a", 0.4831, 0.7432, 0.7117], ["Hf", "1a", 0.5101, 0.001, 0.4894], ["Hf", "1a", 0.5303, 0.5073, 0.0077], ["Hf", "1a", 0.5488, 0.2533, 0.2856], ["Hf", "1a", 0.7275, 0.9585, 0.2493], ["Hf", "1a", 0.7551, 0.7825, 0.5299], ["Hf", "1a", 0.7696, 0.2968, 0.0369], ["Hf", "1a", 0.7929, 0.5306, 0.7409], ["Hf", "1a", 0.9803, 0.7546, 0.2206], ["O", "1a", 0.0552, 0.9895, 0.766], ["O", "1a", 0.0639, 0.7807, 0.0134], ["O", "1a", 0.2375, 0.7772, 0.7392], ["O", "1a", 0.2675, 0.2704, 0.7287], ["O", "1a", 0.2849, 0.238, 0.2262], ["O", "1a", 0.2885, 0.5127, 0.0482], ["O", "1a", 0.5558, 0.0291, 0.7769], ["O", "1a", 0.7884, 0.2304, 0.2672], ["N", "1a", 0.0089, 0.4627, 0.7349], ["N", "1a", 0.024, 0.5448, 0.2754], ["N", "1a", 0.2409, 0.9575, 0.475], ["N", "1a", 0.2532, 0.4657, 0.5156], ["N", "1a", 0.4645, 0.9669, 0.2257], ["N", "1a", 0.4765, 0.727, 0.45], ["N", "1a", 0.5003, 0.2602, 0.0321], ["N", "1a", 0.5177, 0.7343, 0.9622], ["N", "1a", 0.5436, 0.2743, 0.5446], ["N", "1a", 0.7433, 0.4907, 0.9544], ["N", "1a", 0.7447, 0.7663, 0.7746], ["N", "1a", 0.7518, 0.7271, 0.2706], ["N", "1a", 0.7752, 0.5336, 0.4843], ["N", "1a", 0.7886, 0.047, 0.5361], ["N", "1a", 0.9653, 0.2254, 0.984], ["N", "1a", 0.9786, 0.0157, 0.2351]], "relaxed_in": "r²SCAN", "starting_structure": "a calculated one from the Materials Project"}, "ground_state": {"method": "r²SCAN", "program": "our DFT code", "energy_above_hull_meV_per_atom": 6, "magnetic_order": "none"}, "notes_on_the_results": {"notes": ["As the Fermi level rises through the gap, the defect's charge goes from +1 to −1. (+1/−1) lies 2.34 eV above the valence-band top and 0.82 eV below the conduction-band bottom. It takes more than one electron at once (negative U), and there the charge 0 lies 0.80 eV higher by a hydrogen-like estimate.", "Counting from the valence-band top, the study from r²SCAN's energies, in the same gap, has (+1/−1) at 2.24 eV.", "At a charge of +1, it has 1 N at 1.04 Å. At a charge of −1, it has 4 Hf at 2.11 to 2.31 Å, 5 N at 2.36 to 2.45 Å and 1 O at 2.41 Å.", "HSE06 often makes so wide a gap too narrow, by a few tenths of an eV or, in the widest, by over 2 eV, so levels may lie further from one edge or both than is given, and one just inside the true gap may be missed.", "The remaining notes are on the crystal's structure and ground state.", "The crystal lies 6 meV per atom above another structure of this formula, one from the Materials Project in space group P1 too but with its atoms arranged differently."]}, "run_times": {"this_property": ["Our DFT code, r²SCAN single point (40 atoms, 3×3×3 k-mesh): 17 s on 16 vCPUs (AMD EPYC).", "Our DFT code, HSE06 single point with band energies (40 atoms, 3×3×3 k-mesh, bands at 3 k-points): 11 min on 32 vCPUs (Intel Xeon).", "Our DFT code, r²SCAN single point with band energies (40 atoms, 48 k-points, bands at 4 k-points): 1.7 min on 16 vCPUs (Intel Xeon).", "Our DFT code, r²SCAN DFPT Γ-point phonons, permittivity and Born charges with their ground state (40 atoms, 3×3×3 k-mesh, further k-points of its own for the field's response): 9.5 min on 16 vCPUs (AMD EPYC).", "pydefect, finite-size charge corrections, 16 runs: 2 to 3 s each on 4 vCPUs, summing to 41 s.", "Its runs, timed or not, include those on the perfect crystal, and the semilocal search for the defect's structures."]}}